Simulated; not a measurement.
{"material": "amorphous Zr₆₆Pd₂₁N₁₃", "nominal_atomic_percent": {"N": 13.0, "Pd": 21.0, "Zr": 66.0}, "how_its_cells_were_made": "The learned potential PET-MAD-S 1.6 cooled 6 melts of about 100 atoms (starting temperature 3500 to 3700 K) at 77 to 82 K/ps, with its pressure corrected to DFT's, to 45% of their starting temperature, and then to 300 K in a few ps. VASP, in r²SCAN at one k-point, without spin, then relaxed each glass's atoms and volume at 0 K. Springs keep nitrogen atoms from pairing while a cell is hot, so a real melt might lose that nitrogen as gas. So fast a quench leaves more disorder than a real glass has, and the composition may really crystallise or unmix.", "cell": "Number 3 of 6. One cell's values scatter about the glass's.", "atoms_in_the_cell": {"N": 12, "Pd": 21, "Zr": 65}, "structure": {"method": "A learned potential's quench, relaxed in r²SCAN by VASP.", "cubic_cell_side_angstrom": 12.36, "positions_angstrom": {"N": [[4.4, 8.2, 8.77], [0.09, 1.7, 12.07], [9.61, 0.98, 11.6], [1.69, 12.15, 7.52], [11.98, 10.06, 10.51], [11.82, 7.31, 3.73], [9.3, 7.47, 0.35], [12.19, 5.76, 10.22], [1.75, 2.36, 9.53], [4.85, 8.88, 2.48], [4.19, 3.48, 8.39], [4.84, 10.42, 4.98]], "Pd": [[7.69, 5.23, 10.48], [0.55, 4.36, 5.42], [3.91, 2.15, 0.77], [6.15, 3.35, 12.18], [8.22, 6.94, 3.74], [9.54, 6.3, 6.21], [3.39, 10.84, 12.29], [11.04, 8.32, 7.29], [3.86, 1.44, 5.59], [0.87, 11.79, 1.93], [1.84, 5.91, 9.18], [9.31, 7.62, 9.33], [9.11, 3.02, 2.39], [10.74, 10.58, 1.48], [5.35, 12.33, 1.78], [7.93, 2.14, 7.17], [8.02, 4.24, 4.99], [2.45, 8.63, 5.17], [10.77, 0.53, 6.41], [5.58, 4.62, 3.73], [9.69, 3.52, 9.24]], "Zr": [[5.86, 12.31, 4.88], [0.23, 10.48, 6.44], [11.22, 4.36, 1.19], [10.19, 8.79, 4.49], [11.23, 11.86, 3.88], [5.75, 9.91, 0.81], [4.58, 10.4, 9.61], [7.37, 7.89, 11.72], [2.94, 7.96, 1.61], [6.35, 0.0, 8.05], [7.94, 4.91, 7.78], [0.05, 7.99, 9.88], [5.3, 0.73, 11.19], [8.74, 1.71, 4.64], [11.52, 12.18, 11.1], [8.8, 2.95, 11.84], [2.79, 3.5, 4.12], [0.9, 9.77, 0.03], [10.49, 5.39, 3.94], [1.22, 5.91, 12.0], [3.63, 10.44, 3.2], [8.64, 11.24, 5.84], [5.74, 6.95, 2.33], [0.02, 3.37, 10.54], [3.49, 7.99, 10.82], [10.27, 5.94, 11.27], [10.18, 9.2, 11.5], [8.57, 9.0, 1.83], [8.05, 11.92, 2.8], [11.39, 5.58, 8.26], [0.65, 9.25, 3.32], [1.08, 5.84, 2.91], [0.34, 7.03, 5.68], [8.34, 5.56, 1.33], [9.19, 0.89, 9.4], [3.42, 1.2, 8.46], [6.11, 3.07, 9.38], [5.27, 9.11, 6.83], [11.16, 7.36, 1.55], [6.42, 7.53, 9.2], [8.25, 11.84, 12.22], [5.32, 5.81, 11.77], [4.4, 5.78, 8.31], [2.01, 0.86, 11.28], [3.53, 6.11, 5.1], [1.21, 1.12, 5.79], [6.42, 6.49, 5.77], [2.82, 0.92, 2.91], [6.47, 9.33, 4.1], [10.74, 3.17, 6.62], [10.65, 10.59, 8.66], [6.37, 2.42, 2.36], [11.96, 2.58, 3.67], [5.31, 3.43, 6.41], [1.29, 2.92, 1.06], [1.5, 10.87, 9.35], [3.29, 3.63, 10.59], [8.24, 8.58, 7.02], [0.2, 1.1, 8.5], [7.74, 10.3, 9.72], [3.27, 11.1, 6.5], [2.45, 8.37, 7.9], [10.82, 1.18, 1.15], [3.65, 4.84, 1.49], [2.05, 3.72, 7.59]]}}, "density": {"method": "The volume that VASP's r²SCAN gave after the learned potential's quench.", "known_error": "Against 31 measured amorphous metals it was 3% high on average, and its root-mean-square error in a change was 9%.", "g_per_cm3": 7.33}, "resistivity": {"method": "Calculated by the Kubo–Greenwood formula, in r²SCAN without spin, by our plane-wave PAW DFT code, at 500 eV on a shifted 3×3×3 mesh. The formula's delta function is broadened to a half-width of 0.1 eV at 1/e of its height. The conductivity is averaged over the axes. The structure is VASP's relaxed one, with no thermal motion, so the temperature enters only by the Fermi function. Spin–orbit coupling, localisation beyond the cell, and a real sample's impurities, voids and surfaces are left out.", "known_error": "It narrowly missed our bar on 93 measured amorphous metals with under 40% of Mn, Fe and Co. It was about 10% low on average, and the root-mean-square error of the logarithm was 26% (32% among films), against 53% for one constant. By a split made afterwards, the 71 that are based on transition metals give 21% against 28%, with 83% of clearly different pairs in the right order, where our bar is 85%. All ten that measure over 300 µΩ cm came out at 0.4 to 0.7 of that. Only one of the 93 held nitrogen, and none was a boride or phosphide of an early transition metal.", "at_300_k_microohm_cm": 193.0, "at_other_broadenings_microohm_cm": {"0.05 eV": 193.0, "0.2 eV": 189.0, "0.4 eV": 178.0}, "notes_on_the_results": {"cautions": ["Among the checked alloys that were calculated at 100 to 200 µΩ cm, one constant did as well as this method (22%), so a small difference from another such alloy may not be real."]}}, "density_of_states": {"method": "Our sums over the same levels, in r²SCAN without spin, by our plane-wave PAW DFT code, each broadened by exp(−x²/s²) with s = 0.15 eV, and counting both spins.", "known_error": "It wasn't checked against measurements. A measured Sommerfeld coefficient is larger than the bare one, by the electrons' coupling to vibrations and spins.", "at_the_fermi_level_per_ev_and_atom": 0.82}, "run_times": ["r²SCAN ground state and Kubo–Greenwood sums in our DFT code (98 atoms): 324 s on 16 vCPUs (AMD EPYC)."]}